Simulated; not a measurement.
{"material": "amorphous Nb₄₄Ti₃₈W₁₁Si₇ oxide", "nominal_atomic_percent": {"Nb": 13.21, "O": 69.97, "Si": 2.1, "Ti": 11.41, "W": 3.3}, "how_its_cells_were_made": "The learned potential PET-MAD-S 1.6 cooled 6 melts of about 100 atoms (starting temperature 3300 to 3800 K) at 72 to 84 K/ps, with its pressure corrected to DFT's, to 45% of their starting temperature, and then to 300 K in a few ps. VASP, in r²SCAN+rVV10 without spin, then relaxed each glass's atoms and volume at 0 K. Springs kept the hot anions from pairing. So fast a quench leaves more disorder than a real glass has, and the composition may really crystallise or unmix.", "cell": "Number 6 of 6. One cell's values scatter about the glass's.", "atoms_in_the_cell": {"Nb": 14, "O": 72, "Si": 2, "Ti": 12, "W": 3}, "structure": {"method": "A learned potential's quench, last relaxed in r²SCAN+rVV10 by our DFT code.", "cubic_cell_side_angstrom": 11.098, "positions_angstrom": {"Nb": [[0.41, 5.36, 3.41], [7.43, 2.67, 9.58], [4.94, 3.45, 1.25], [1.65, 3.89, 0.15], [9.66, 1.43, 7.09], [3.55, 9.61, 3.09], [9.49, 8.07, 11.07], [0.66, 10.14, 8.78], [7.18, 7.85, 7.8], [4.33, 0.8, 5.78], [9.95, 4.72, 9.5], [5.97, 0.34, 2.41], [4.09, 6.79, 0.75], [2.25, 4.92, 8.1]], "O": [[9.8, 3.04, 2.61], [7.12, 4.62, 1.53], [0.82, 4.2, 9.33], [9.35, 1.92, 4.93], [6.92, 6.56, 3.52], [3.42, 0.91, 10.36], [1.46, 6.84, 3.84], [5.47, 5.5, 10.17], [4.49, 1.21, 7.8], [9.53, 10.78, 6.17], [2.59, 1.29, 5.65], [3.06, 3.44, 9.63], [11.03, 9.28, 4.24], [7.25, 0.82, 3.77], [1.31, 10.42, 10.67], [0.13, 4.16, 4.72], [6.15, 3.56, 8.46], [0.07, 2.34, 6.73], [1.59, 0.92, 8.47], [1.18, 4.48, 2.04], [9.67, 5.83, 3.05], [8.41, 6.91, 1.07], [6.0, 2.86, 10.95], [0.78, 1.88, 4.15], [1.69, 10.37, 2.23], [2.59, 3.03, 7.29], [0.94, 1.75, 0.61], [7.08, 0.91, 9.25], [10.92, 7.24, 5.87], [5.03, 8.0, 8.01], [8.69, 2.04, 0.05], [10.66, 8.61, 9.39], [1.34, 6.63, 8.31], [5.16, 9.88, 10.24], [4.1, 5.3, 7.93], [8.11, 4.63, 10.2], [9.94, 5.64, 7.89], [7.77, 1.84, 6.74], [4.54, 10.12, 6.47], [7.84, 7.3, 9.71], [10.56, 8.76, 1.37], [2.86, 7.54, 6.21], [2.55, 9.66, 8.49], [4.52, 5.21, 1.8], [5.84, 7.33, 0.72], [3.17, 2.89, 1.01], [10.3, 0.24, 8.53], [7.13, 9.54, 8.51], [2.41, 9.53, 4.53], [10.23, 0.6, 2.58], [6.23, 9.53, 2.69], [3.41, 7.63, 10.29], [6.44, 8.05, 5.95], [8.36, 8.88, 4.44], [6.66, 5.98, 7.8], [3.4, 8.04, 1.97], [2.51, 5.47, 0.09], [0.45, 9.18, 7.06], [10.27, 6.31, 10.43], [6.72, 0.31, 0.79], [1.54, 4.86, 6.41], [7.62, 3.99, 4.23], [5.43, 2.3, 2.57], [4.72, 8.38, 4.27], [4.59, 11.07, 4.05], [8.94, 8.08, 7.12], [5.54, 2.16, 5.41], [8.4, 9.56, 10.9], [10.68, 3.82, 0.18], [2.83, 3.69, 4.44], [3.99, 10.97, 1.69], [9.2, 2.9, 8.66]], "Si": [[10.34, 1.89, 3.67], [5.57, 5.08, 8.59]], "Ti": [[4.0, 8.93, 9.23], [6.88, 10.43, 10.17], [7.14, 6.19, 10.96], [1.42, 8.06, 5.28], [4.5, 8.38, 6.17], [9.72, 9.11, 5.67], [2.23, 0.39, 0.65], [10.14, 2.23, 0.95], [10.84, 7.3, 7.78], [6.68, 8.37, 4.04], [7.38, 2.16, 5.01], [11.06, 10.01, 2.61]], "W": [[7.94, 5.21, 2.98], [1.65, 3.06, 5.5], [3.11, 1.76, 8.78]]}}, "density": {"method": "The volume that VASP's r²SCAN+rVV10 gave after the learned potential's quench.", "known_error": "It was 4% from the measured density (root mean square) in 45 oxide glasses and dense films.", "g_per_cm3": 4.42}, "thermal_conductivity": {"method": "Calculated by the harmonic theory of Allen and Feldman, in r²SCAN+rVV10 without spin, by our plane-wave PAW DFT code. That relaxed the cell's atoms again at its volume, to 0.003 eV/Å, and found its force constants by perturbation theory, at 500 eV and Γ. They were interpolated to 4×4×4 wavevectors, with the long-ranged forces of the Born charges. A mode's diffusivity sums its couplings to the others by the heat flux, and we gave that sum's delta function a Gaussian's standard deviation of 1.1 meV, which is four spacings of the lower half of the modes. The modes have Bose–Einstein statistics, and the structure is frozen at every temperature. Anharmonicity, the long free paths of sound waves, any electrons' heat and a film's interfaces are left out.", "known_error": "It usually reads low, and it failed its check on films. For about 55 bulk oxide glasses at room temperature, it gave a median 0.8 of the measured value, and 0.65 to 1.1 for eight in ten. About a quarter of those were measured as diffusivities, which we multiplied by our own heat capacities. For 19 oxide and nitride films the median was 0.8 too, but that range was 0.5 to 1.6, and it predicted the changes between one laboratory's films no better than assuming none. In–Zn and In–Ga–Zn oxides read 0.45 to 0.75, and no oxide of Hf or Zr could be checked. Other temperatures are nearly unchecked, and the cold values can be much lower still, as Si₃N₄'s was at 100 K.", "cautions": ["Some of these results are doubtful; see the notes after them."], "at_300_k_w_per_m_k": 0.823, "along_x_y_and_z_at_300_k_w_per_m_k": [0.816, 0.802, 0.851], "by_temperature_w_per_m_k": {"100 K": 0.415, "150 K": 0.571, "200 K": 0.682, "250 K": 0.763, "300 K": 0.823, "400 K": 0.901, "500 K": 0.947, "600 K": 0.976}, "notes_on_the_results": {"cautions": ["In this cell, some interpolated modes away from Γ are imaginary, and are left out.", "In this cell, halving or doubling the Gaussian changes the value at 100 K by 11%."]}}, "dielectric_response": {"method": "Perturbation theory in r²SCAN+rVV10 by our DFT code, on a shifted 2×2×2 mesh, with the ions' part from the harmonic modes at Γ. One soft mode can dominate that part in a cell.", "known_error": "These weren't themselves checked against measurements. In 356 oxide cells both constants were a median 2% above those of a method in VASP, whose static constant erred by about 25% against measured oxides. That one was 1.6 to 1.8 times too high for five of nine films with much La or Zr, and only 0.4 to 0.6 of the four highest measured constants, those of Nb₂O₅, SrTa₂O₆, LaLuO₃ and a bismuth borate.", "electronic_dielectric_constant": 4.72, "static_dielectric_constant": 24.0, "mean_born_charges_e": {"Nb": 6.47, "O": -2.49, "Si": 3.96, "Ti": 5.21, "W": 6.0}}, "run_times": ["r²SCAN+rVV10 relaxation, perturbation theory with a field and Allen–Feldman sums in our DFT code (103 atoms): 543 s on 16 vCPUs (AMD EPYC)."]}